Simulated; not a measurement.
{"formula": "Au", "space_group": "Fm-3m", "property": "phonon-limited electrical resistivity", "method": {"name": "Harmonic phonons and their coupling to the electrons by linear response in PBEsol, with spin–orbit coupling, and then the Boltzmann equation, whose result our own script scales to the converged plasma energy", "program": "dft", "known_error": "In our tests on 16 heavy metals it gave 0.6 to 1.3 times the measured resistivities, and typically 0.85 times."}, "notes": ["The mesh of phonons stands for a supercell 14 Å wide. The electrons' smearing of 0.4 eV, with which the phonons were calculated, can hide a weak charge-density wave.", "The wire is a square one, whose walls scatter every electron diffusely.", "In our tests on 19 superconductors, which were without spin–orbit coupling, λ in PBEsol missed the value inferred from experiment by a factor of 1.4 on average.", "It's in PBEsol since the DFT code's linear response in r²SCAN doesn't take spin–orbit coupling."], "caution": "Some of these results are doubtful; see the notes after them.", "structure": {"cell": {"a": 4.124}, "sites": [["Au", "4a", 0, 0, 0]], "relaxed_in": "r²SCAN", "starting_structure": "a measured one from the Crystallography Open Database"}, "values": {"resistivity_300K_microohm_cm": 2.9, "resistivity_rise_300K_percent_per_K": 0.34, "resistivity_77K_microohm_cm": 0.62, "resistivity_of_8nm_wire_along_best_of_three_axes_300K_microohm_cm": 15, "current_weighted_mean_free_path_300K_nm": 30, "drude_lifetime_300K_fs": 23, "electronic_thermal_conductivity_by_wiedemann_franz_300K_W_per_m_K": 260, "plasma_energy_eV": 8.6, "root_mean_square_fermi_speed_1e6_m_per_s": 1.27, "states_of_both_spins_at_fermi_level_per_eV_per_atom": 0.3, "electron_phonon_coupling_lambda": 0.19, "transport_electron_phonon_coupling": 0.19, "phonon_energy_below_which_half_of_the_transport_coupling_lies_meV": 9.0}, "measured": ["The measured resistivity is 2.21 μΩ cm, at 293 K (quoted by Wikipedia).", "A measured resistivity includes scattering by defects, and in a magnet by spins.", "Measured: electron–phonon coupling constant 0.13 (femtosecond pump-probe reflectivity).", "Measured: plasma energy 8.45 eV (Drude fit to optical data).", "Measured: plasma energy 8.7 eV.", "Measured: resistivity 2.35 μΩ cm (bulk).", "Measured: resistivity 2.22 μΩ cm (fcc).", "Measured: resistivity 2.4 μΩ cm (fcc, 293 K)."], "ground_state": {"method": "r²SCAN", "program": "dft", "energy_above_hull_meV_per_atom": 0, "magnetic_order": "none"}, "notes_on_the_results": {"notes": ["The values aren't for the structure given, but for the one to which it relaxes again in PBEsol without spin–orbit coupling, where its volume is 3.0% smaller.", "In μΩ cm, the resistivity is 1207 times the transport coupling, λ_tr, over the square of the plasma energy in eV, times 0.99 for how fully 300 K excites the phonons, and times 0.96 for the rest: the current favours the states that scatter least, and the bands change within kT of the Fermi level. The rise with temperature and the value at 77 K are by Ziman's formula, which at 77 K lay 10 to 80% above the full Boltzmann equation in our tests.", "The mean free path isn't scaled to the converged plasma energy, and its convergence with the mesh for the Fermi surface wasn't checked. With an eighth of the points on the mesh for the Fermi surface, the resistivity comes out within 1%, and the wire's differs by under 1%. The full mesh's density of states is within 3% of the converged one. The phonons' own mesh wasn't refined. The phonons were calculated directly at none of the wavevectors that would double the primitive cell, so an instability there could be missed."]}, "run_times": {"this_property": ["PBEsol single point (1 atom, 8×8×8 k-mesh): 1 s on 4 vCPUs (AMD EPYC).", "PBEsol relaxation, 2 runs (1 atom): 5 s (17×17×17 k-mesh, 6 steps) and 6 s (23×23×23 k-mesh, 4 steps) on 4 vCPUs.", "PBEsol+SOC DFPT electron–phonon coupling with its ground state, Boltzmann resistivity and Eliashberg equations (1 atom, 15×15×15 k-mesh, 5×5×5 q-mesh, 40×40×40 fine k- and q-mesh): 3.9 min on 60 vCPUs (AMD EPYC).", "Together these used 3.9 vCPU-hours."]}}